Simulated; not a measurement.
{"formula": "NaCeCu2F8", "space_group": "I422", "property": "magnetic ordering temperature, exchange couplings and magnons", "method": {"name": "r²SCAN+U (U = 1 eV on Ce) fit to collinear orders' energies, with a classical Monte Carlo", "program": "The DFT code and UppASD 6.0.2", "known_error": "Our tests had too few crystals with such spins to give its error."}, "notes": ["These values belong to the calculated collinear order, which may well not be the real one, and another order would have others.", "The Curie–Weiss temperature is much rougher than an ordering temperature, and can have the wrong sign where couplings compete.", "With the same couplings, quantum spins S would have mean-field and Curie–Weiss temperatures (S + 1)/S times as large as these classical ones.", "With a U the couplings and magnons may still be too strong. Classical spins order too low, which can hide that in the temperature.", "The remaining notes are on the crystal's structure and ground state.", "r²SCAN+U can choose the wrong magnetic order, or give one to a crystal that really has none."], "caution": "Some of these results are doubtful; see the notes after them.", "structure": {"cell": {"a": 5.465, "c": 10.501}, "sites": [["Na", "2a", 0, 0, 0], ["Ce", "2b", 0, 0, 0.5], ["Cu", "4d", 0, 0.5, 0.25], ["F", "16k", 0.1734, 0.3194, 0.624]], "relaxed_in": "r²SCAN+U (U = 1 eV on Ce)", "starting_structure": "a guess, made by putting other elements into another crystal's structure, and relaxing or resizing it with learned potentials"}, "values": {"neel_temperature_K": null}, "ground_state": {"method": "r²SCAN+U", "program": "dft", "energy_above_hull_meV_per_atom": 5, "magnetic_order": "antiferromagnetic"}, "notes_on_the_results": {"notes": ["Because of the f moments of Ce, none of the figures below is given as a value.", "The couplings are from the energies of collinear orders, with the relaxed crystal held. 21 runs were made, in cells of up to 24 atoms, of which 1 is left out, for moments that changed their sizes or directions. The k-meshes have 60 to 147 points. The order's distortion, which is averaged out of the structure, is left out of these runs too. It lowers the calculated order, so the model can understate that order's stability and its ordering temperature.", "They are fitted to E = −Σ J e·e over pairs of unit vectors, so a positive J favours parallel spins. There are 7 couplings, out to 6.5 Å, which take in those of longer bonds. Of the couplings, 2 are too small to tell from none, and taken as none. The fit has no separate term for one bond within that reach, at 6.52 Å, so its coupling is either missing or taken in by others. The fit misses the energies by 1.2 meV per spin, where those energies span 22 meV per spin. So large a misfit could hide weak couplings that matter, so the results are rough. The spins are Ce 0.9 and Cu 0.9 μB, by the orders' net moments. Spin–orbit coupling is left out, and the functional describes the f moments of Ce badly, so what follows may be far from the truth.", "The chief couplings in meV, each with the first atom's number of such neighbours and how their spins lie: Ce–Cu −3.65 (8 at 3.79 Å, half opposed); Cu–Cu −0.91 (4 at 3.86 Å, half opposed), −1.16 (2 at 5.25 Å, opposed), −1.38 (4 at 5.46 Å, opposed); Ce–Ce −1.53 (8 at 6.52 Å, half opposed).", "All of one atom's couplings add up to: Ce 0.00, Cu +7.82 meV. In such a sum each counts as positive where it favours this order. In the model, parallel spins lie 18 meV per spin above this order, with the structure held.", "Cooled in UppASD, the model ends in a spiral or canted state, 2.3 meV per spin below this order. That gain is 46.6% of the cooled state's energy. In that state the Ce–Cu pairs at 3.79 Å that are parallel in this order have a mean cosine of 0.00, and the Cu–Cu pairs at 5.46 Å that are opposed in this order have a mean cosine of −0.12. The gain is under twice what the fit misses its own energies by, so it doesn't show which state is really lower.", "In a classical Monte Carlo (UppASD) the cooled state orders at 11 K, against 47 K in mean field. That state isn't the collinear order that was calculated. The Curie–Weiss temperature is −119 K for these classical spins.", "The remaining notes are on the crystal's structure and ground state.", "An order of the f orbitals shifts atoms by up to 0.02 Å, which is averaged out in the structure that is given.", "The crystal has moments on Cu, which has no U, and in our tests on such compounds so narrow a gap in r²SCAN+U was typically a seventh of HSE06's."]}, "run_times": {"this_property": ["r²SCAN+U single point, 17 runs (24 atoms, spin-polarised): from 1.9 min to 32 min (both of those: 60 k-points) on 16 vCPUs, summing to 3.6 h.", "r²SCAN+U single point, 4 runs (spin-polarised): from 4.5 min to 11 min (both of those: 12 atoms, 147 k-points) on 4 vCPUs (Intel Xeon), summing to 30 min.", "r²SCAN+U single point, with its SCF unconverged, 2 runs (24 atoms, 64 k-points, spin-polarised): 16 to 25 min each on 4 vCPUs (Intel Xeon).", "UppASD, classical Heisenberg Monte Carlo temperature scan with the model's ground state (6 spins and 44 couplings per cell, supercells of some thousands of spins): 34 s on 16 vCPUs (AMD EPYC).", "Together these used 62 vCPU-hours."]}}